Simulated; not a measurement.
{"formula": "Sr3Ni4Ir2As6", "space_group": "Immm", "property": "Mössbauer parameters", "of": {"nucleus": "193Ir"}, "method": {"name": "r²SCAN", "program": "dft", "known_error": "These runs use's own PAW data, which differ from the ground state's."}, "notes": ["Spin–orbit coupling is left out, which can move the gradients at and beside Ir. In our tests it moved some heavy elements' by next to nothing, and Bi's in Bi₂Se₃ by over half.", "Where the asymmetry is near 1, the signs and Vzz's axis say little."], "values": {"sites": {"Ir": {"isomer_shift_mm_per_s": -0.64, "quadrupole_splitting_mm_per_s": -1.43, "Vzz_1e21_V_per_m2": -8.39, "asymmetry": 0.83, "Vzz_axis": "along c"}}}, "structure": {"cell": {"a": 4.119, "b": 11.144, "c": 12.488}, "sites": [["Sr", "2a", 0, 0, 0], ["Sr", "4i", 0, 0, 0.3292], ["Ni", "8l", 0, 0.2444, 0.1505], ["Ir", "4h", 0, 0.2546, 0.5], ["As", "4g", 0, 0.3618, 0], ["As", "8l", 0, 0.3477, 0.3198]], "relaxed_in": "r²SCAN", "starting_structure": "a calculated one, made by putting other elements into a structure from the Materials Project or the Crystallography Open Database and relaxing it with the learned potential PET-OMat"}, "ground_state": {"method": "r²SCAN", "program": "dft", "energy_above_hull_meV_per_atom": 30, "magnetic_order": "none"}, "notes_on_the_results": {"notes": ["The parameters are for atoms at rest. Velocities are for the γ ray of 73 keV. The splitting has the sign of eQVzz, for the ground level's tabulated quadrupole moment Q of +751 mb (Stone, IAEA, INDC(NDS)-0833, 2021).", "By Löwdin's projections in the DFT code, Ir's d orbitals hold 8.14 electrons, and dxy + dx²−y² − (dxz + dyz)/2 − dz² is +0.10, with z along the axis of Vzz. These counts move charge from anions to cations, so they compare only between sites with like neighbours, and to about 0.03 electron. A positive imbalance makes Vzz more positive, but uneven p orbitals, which aren't counted, often outweigh it.", "The isomer shift is against Ir metal, from the density at the nucleus by a straight line that is fitted to the measured shifts of 7 sites. So few sites make the known error itself unsure, and five of them are complex ions, which we calculated in salts of our own choice."]}, "run_times": {"this_property": ["r²SCAN single point with electric field gradients (15 atoms, 648 k-points): 47 s on 4 vCPUs (AMD EPYC).", "r²SCAN single point with electric field gradients on a coarser k-mesh as a check (15 atoms, 288 k-points): 95 s on 4 vCPUs (Intel Xeon).", "r²SCAN single point (15 atoms, 288 k-points): 22 s on 16 vCPUs (AMD EPYC).", "Together these used 15 vCPU-minutes."]}}